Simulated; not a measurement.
{"formula": "MgIn4Bi2", "space_group": "Cmmm", "property": "plasma frequency and Fermi velocity", "method": {"name": "r²SCAN+rVV10", "program": "The DFT code and BoltzTraP2 26.3.1", "known_error": "In our tests on 28 metals, its plasma frequencies missed the measured ones by 13% in the median and were mostly too high, most of all in the magnets Fe and FeSn, at 1.7 and 2.6 times the measured."}, "notes": ["The sums over the Fermi surface are at 300 K, without spin–orbit coupling. The plasma frequency is Drude's, unscreened. All electrons are taken to have one mean free path λ, which isn't calculated. Correlations that make electrons heavier are left out."], "caution": "Some of these results are doubtful; see the notes after them.", "structure": {"cell": {"a": 8.726, "b": 10.257, "c": 4.383}, "sites": [["Mg", "2a", 0, 0, 0], ["In", "4e", 0.25, 0.25, 0], ["In", "4j", 0, 0.2693, 0.5], ["Bi", "4h", 0.2499, 0, 0.5]], "relaxed_in": "r²SCAN+rVV10", "starting_structure": "a calculated one from the Alexandria database"}, "values": {"plasma_frequency_eV": 7.12, "rms_fermi_velocity_1e5_m_per_s": 10.9, "resistivity_times_mean_free_path_1e-16_ohm_m2": 11.2, "lowest_plasma_frequency_eV": 6.72, "highest_plasma_frequency_eV": 7.47, "resistivity_times_mean_free_path_along_best_axis_1e-16_ohm_m2": 10.2, "resistivity_times_mean_free_path_along_worst_axis_1e-16_ohm_m2": 12.3}, "ground_state": {"method": "r²SCAN+rVV10", "program": "dft", "energy_above_hull_meV_per_atom": 85, "magnetic_order": "none"}, "notes_on_the_results": {"notes": ["The plasma frequency is 7.47 eV along b, 7.15 along c and 6.72 along a, with a root mean square of 7.12. On their own k-mesh, these sums have 0.46 states per eV and atom at the Fermi level.", "The resistivity times λ is 10.2 × 10⁻¹⁶ Ω m² along b, 11.4 along c and 12.3 along a, with a harmonic mean of 11.2.", "A check of the slopes at some points suggests that the interpolation makes the plasma frequency about 3% too low."]}, "run_times": {"this_property": ["r²SCAN+rVV10 single point with band energies, 15 runs (7 atoms, 252 k-points): from 6 s (bands at 74 k-points) to 33 s (bands at 2,240 k-points) on 16 vCPUs (AMD EPYC), summing to 4.8 min.", "BoltzTraP2, band interpolation and Boltzmann transport, 4 runs (7 atoms, 6 bands): from 15 s (74 irreducible k-points) to 22 s (1,216 irreducible k-points) on 4 vCPUs (Intel Xeon), summing to 72 s.", "BoltzTraP2, band interpolation and Boltzmann transport, 2 runs (7 atoms, 6 bands): 58 s (3,267 irreducible k-points) and 5.1 min (8,959 irreducible k-points) on 32 vCPUs (AMD EPYC).", "Together these used 4.6 vCPU-hours."]}}